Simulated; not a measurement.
{"material": "YPdSn", "space_group": "Pnma (62)", "method": "Plane-wave PAW DFT in our DFT code, on a perfect, fully ordered crystal, which may really be disordered, or stable only at another pressure or temperature. The main method, r²SCAN, relaxed it at 0 K within its space group, and searched its primitive cell for a lower electronic or magnetic state. Its Fermi surface is in r²SCAN, PBEsol, LAK (the meta-GGA of Lebeda, Aschebrock and Kümmel), HSE06 and r²SCAN with spin–orbit coupling, all from that structure and any moments, with no further search. Spin–orbit coupling is left out unless it's named. The interpolated bands were cut into sheets at a row of energies, for a thermal mean at 295 K, and Chambers's formula was summed over the electrons' semiclassical orbits on them, without magnetic breakdown. Except in any section on phonons, the scattering isn't calculated. Every state is assumed to have either the same mean free path λ or the same relaxation time, whose size then cancels from the weak-field Hall coefficient. In r²SCAN, PBEsol, LAK, HSE06 and r²SCAN with spin–orbit coupling the sheets are the program's coarser ones, since the run with the usual ones failed. The Hall tensors for assumed scattering in r²SCAN, PBEsol, LAK, HSE06 and r²SCAN with spin–orbit coupling, at 295 K, and any bands' parts of them, come instead from further runs, in which our own code summed the weak-field limit of Chambers's formula over the sheets' triangles, with no orbits. Those sheets were cut at the usual accuracy, though in r²SCAN, PBEsol, LAK, HSE06 and r²SCAN with spin–orbit coupling without the program's optional refinement.", "definitions": "The Hall tensor R is that of E = (R B) × J, and is negative for electrons. Its mean is a third of its trace. The Hall density is 1/|eR|, from that mean, and counts the carriers only for a single round pocket. ρλ is the resistivity times an equal path, and its mean is that of the mean conductivity. The Hall mobility is the size of the mean R over the mean resistivity, so in an anisotropic metal it mixes directions. It's left out where the anisotropy is extreme, or puts it above the mobility for every choice of axes. The ballistic conductance is per area of the named plane. x lies along a, y in the plane of a and b, and z at right angles to both.", "tests": "Our tests, as shares of a Hall tensor's largest component (or of 0.5e-10 m³/C, if that is more), for assumed scattering: in the main method, finer meshes and sheets moved about 4,000 metals' tensors at 0 K by a median 0.3%, about one in 100 by over 10%, and the worst by 56%. Our own sum over the triangles stands in for the orbits where the usual sheets failed, where ρλ differs over tenfold between directions, or where the tensors at 0 and 295 K lie very far apart. In PBEsol, VASP with BoltzTraP2 repeated 131 cells of up to 8 atoms within a median 2.5% for equal paths and 5% for equal times, though a tenth were over about 20% off, and the worst 73%. The finer settings moved the mean transverse magnetoresistance at 100 T nm by a median 0.3% of itself and up to 20%, where it's over 0.001%. HSE06's k-mesh is twice as coarse as the others', and neither it nor the phonons' meshes were tested.", "lab_check": "Our Hall coefficients missed their lab check, which was fixed beforehand for equal paths. In 15 nonmagnetic compounds at room temperature, two of them silicides and none an aluminide, the main method's differed from the measured ones by a median 59%, with one sign wrong, and 5 of 14 elements' signs were wrong too. For equal times the compounds' differed by 57%, with no sign wrong. With the phonons' own scattering they differed by 39%, with no sign wrong, in the 14 that gave a value. Most of the measurements are of films or were read off figures, and three doubtful ones were left out. Other studies of three of our worst misses, which we looked for only afterwards, differ from those used by up to tenfold and lie nearer to ours, so these figures may overstate our errors up to twofold.", "series": ["Crystals in Pnma with 4 Pd, 4 Sn and 4 X in the primitive cell: Hall coefficients", "Crystals in Pnma with 4 Sn, 4 Y and 4 X in the primitive cell: Hall coefficients", "Crystals in Pnma with 4 Pd, 4 Y and 4 X in the primitive cell: Hall coefficients"], "doubts": ["Some of these results are doubtful; see the notes after them."], "with_the_phonons'_scattering": "Its phonons weren't calculated, so its stability is unchecked too.", "Hall_coefficient_at_295_K_for_assumed_scattering_1e-10_m3_C": {"r²SCAN": {"equal_mean_free_paths": {"field along a": 5.67, "field along b": -0.461, "field along c": 3.0, "mean": 2.74}, "equal_relaxation_times": {"field along a": 8.55, "field along b": 0.399, "field along c": 3.64, "mean": 4.2}}, "PBEsol": {"equal_mean_free_paths": {"field along a": 5.76, "field along b": -0.411, "field along c": 3.42, "mean": 2.92}, "equal_relaxation_times": {"field along a": 8.33, "field along b": 0.345, "field along c": 3.43, "mean": 4.04}}, "LAK": {"equal_mean_free_paths": {"field along a": 5.73, "field along b": -0.439, "field along c": 3.05, "mean": 2.78}, "equal_relaxation_times": {"field along a": 8.4, "field along b": 0.396, "field along c": 3.68, "mean": 4.16}}, "HSE06": {"equal_mean_free_paths": {"field along a": 6.07, "field along b": -0.506, "field along c": 3.04, "mean": 2.87}, "equal_relaxation_times": {"field along a": 8.65, "field along b": 0.525, "field along c": 3.46, "mean": 4.21}}, "r²SCAN with spin–orbit coupling": {"equal_mean_free_paths": {"field along a": 5.76, "field along b": -0.11, "field along c": 2.46, "mean": 2.7}, "equal_relaxation_times": {"field along a": 8.68, "field along b": 0.732, "field along c": 3.37, "mean": 4.26}}}, "its_mean_for_equal_paths": {"sign": "All 5 methods with a value have it positive, though they share that assumption.", "range_across_methods_1e-10_m3_C": 0.22, "as_percent_of_their_mean_size": 7.9}, "from_that_mean": {"r²SCAN": {"sign": "as of holes", "Hall_density_1e22_per_cm3": 2.28, "Hall_density_per_atom": 0.503, "Hall_mobility_for_each_nm_of_path_cm2_V_s": 1.45}, "PBEsol": {"sign": "as of holes", "Hall_density_1e22_per_cm3": 2.14, "Hall_density_per_atom": 0.471, "Hall_mobility_for_each_nm_of_path_cm2_V_s": 1.56}, "LAK": {"sign": "as of holes", "Hall_density_1e22_per_cm3": 2.24, "Hall_density_per_atom": 0.495, "Hall_mobility_for_each_nm_of_path_cm2_V_s": 1.48}, "HSE06": {"sign": "as of holes", "Hall_density_1e22_per_cm3": 2.18, "Hall_density_per_atom": 0.48, "Hall_mobility_for_each_nm_of_path_cm2_V_s": 1.5}, "r²SCAN with spin–orbit coupling": {"sign": "as of holes", "Hall_density_1e22_per_cm3": 2.31, "Hall_density_per_atom": 0.509, "Hall_mobility_for_each_nm_of_path_cm2_V_s": 1.4}}, "by_band_in_r²SCAN_for_equal_paths": {"about": "The bands near the Fermi level, upwards in energy, but for those with next to no part. Two that a screw axis sticks together on a face of the zone count as one.", "bands": [{"percent_of_the_conductivity": 11.0, "part_of_the_mean_Hall_coefficient_1e-10_m3_C": 1.91}, {"percent_of_the_conductivity": 46.6, "part_of_the_mean_Hall_coefficient_1e-10_m3_C": 2.4}, {"percent_of_the_conductivity": 42.4, "part_of_the_mean_Hall_coefficient_1e-10_m3_C": -1.57}]}, "magnetoresistance": {"about": "The rise of the resistivity in a field, in % and to no finer than 0.001, for equal paths. It depends only on the field times the path. A mean is over fields and currents along x, y and z. These values have no lab check.", "transverse_mean": {"r²SCAN": {"100 T nm": 2.4, "1000 T nm": 48.0}, "PBEsol": {"100 T nm": 2.4, "1000 T nm": 49.0}, "LAK": {"100 T nm": 2.4, "1000 T nm": 47.0}, "HSE06": {"100 T nm": 2.4, "1000 T nm": 46.0}, "r²SCAN with spin–orbit coupling": {"100 T nm": 3.1, "1000 T nm": 59.0}}, "longitudinal_mean": {"r²SCAN": {"100 T nm": 1.4, "1000 T nm": 25.0}, "PBEsol": {"100 T nm": 1.4, "1000 T nm": 26.0}, "LAK": {"100 T nm": 1.4, "1000 T nm": 25.0}, "HSE06": {"100 T nm": 1.4, "1000 T nm": 25.0}, "r²SCAN with spin–orbit coupling": {"100 T nm": 1.3, "1000 T nm": 21.0}}, "in_r²SCAN_at_100_T_nm": {"field along x": {"current along x": 1.5, "current along y": 0.6, "current along z": 4.5}, "field along y": {"current along x": 1.6, "current along y": 0.33, "current along z": 2.5}, "field along z": {"current along x": 3.4, "current along y": 1.7, "current along z": 2.3}}}, "Fermi_surface": {"r²SCAN": {"rho_lambda_1e-16_ohm_m2": {"along a": 20.0, "along b": 14.3, "along c": 25.7, "mean": 18.9}, "mean_speed_1e5_m_s": 5.62, "ballistic_conductance_1e15_S_m2": {"(001)": 0.321, "(100)": 0.383, "(010)": 0.475, "(110)": 0.446, "(101)": 0.365, "(011)": 0.446, "(111)": 0.428}}, "PBEsol": {"rho_lambda_1e-16_ohm_m2": {"along a": 19.0, "along b": 14.4, "along c": 25.9, "mean": 18.7}, "mean_speed_1e5_m_s": 5.18, "ballistic_conductance_1e15_S_m2": {"(001)": 0.319, "(100)": 0.395, "(010)": 0.472, "(110)": 0.448, "(101)": 0.374, "(011)": 0.444, "(111)": 0.43}}, "LAK": {"rho_lambda_1e-16_ohm_m2": {"along a": 19.7, "along b": 14.2, "along c": 25.8, "mean": 18.8}, "mean_speed_1e5_m_s": 5.72, "ballistic_conductance_1e15_S_m2": {"(001)": 0.321, "(100)": 0.387, "(010)": 0.476, "(110)": 0.447, "(101)": 0.368, "(011)": 0.447, "(111)": 0.429}}, "HSE06": {"rho_lambda_1e-16_ohm_m2": {"along a": 19.8, "along b": 14.7, "along c": 25.9, "mean": 19.1}, "mean_speed_1e5_m_s": 6.53, "ballistic_conductance_1e15_S_m2": {"(001)": 0.317, "(100)": 0.383, "(010)": 0.464, "(110)": 0.437, "(101)": 0.365, "(011)": 0.436, "(111)": 0.42}}, "r²SCAN with spin–orbit coupling": {"rho_lambda_1e-16_ohm_m2": {"along a": 20.3, "along b": 14.5, "along c": 26.6, "mean": 19.3}, "mean_speed_1e5_m_s": 5.56, "ballistic_conductance_1e15_S_m2": {"(001)": 0.312, "(100)": 0.372, "(010)": 0.465, "(110)": 0.437, "(101)": 0.357, "(011)": 0.436, "(111)": 0.42}}}, "at_0_K": {"Hall_coefficient_1e-10_m3_C": {"r²SCAN": {"equal_mean_free_paths": {"field along a": 5.78, "field along b": -0.716, "field along c": 2.67, "mean": 2.58}, "equal_relaxation_times": {"field along a": 8.55, "field along b": 0.311, "field along c": 3.73, "mean": 4.2}}}, "largest_change_of_a_component_with_finer_meshes_and_sheets_in_r²SCAN": {"equal_mean_free_paths": {"1e-10_m3_C": 0.014, "percent_of_the_largest_component": 0.2}, "equal_relaxation_times": {"1e-10_m3_C": 0.008, "percent_of_the_largest_component": 0.1}}}, "copper_calculated_likewise": {"Hall_coefficient_at_295_K_1e-10_m3_C": {"with_the_phonons'_scattering": {"r²SCAN": -0.399, "PBEsol": -0.389, "RPBE": -0.477}, "equal_mean_free_paths": {"r²SCAN": -0.357, "PBEsol": -0.358, "LAK": -0.35, "HSE06": -0.375}, "equal_relaxation_times": {"r²SCAN": -0.452, "PBEsol": -0.453, "LAK": -0.444, "HSE06": -0.472}}, "transverse_magnetoresistance_at_100_T_nm_percent": {"r²SCAN": 0.027, "PBEsol": 0.027, "LAK": 0.027, "HSE06": 0.028}}, "structure_in_r²SCAN": {"conventional_cell": {"lengths_A": [7.2312, 4.6141, 7.9356], "angles_deg": [90.0, 90.0, 90.0]}, "primitive_vectors_A": [[7.2312, 0.0, 0.0], [0.0, 4.6141, 0.0], [0.0, 0.0, 7.9356]], "fractional_sites": [["Y", 0.0086, 0.25, 0.2067], ["Y", 0.4914, 0.75, 0.7067], ["Y", 0.9914, 0.75, 0.7933], ["Y", 0.5086, 0.25, 0.2933], ["Pd", 0.2982, 0.25, 0.9165], ["Pd", 0.2018, 0.75, 0.4165], ["Pd", 0.7018, 0.75, 0.0835], ["Pd", 0.7982, 0.25, 0.5835], ["Sn", 0.1954, 0.25, 0.5883], ["Sn", 0.3046, 0.75, 0.0883], ["Sn", 0.8046, 0.75, 0.4117], ["Sn", 0.6954, 0.25, 0.9117]]}, "notes_on_the_results": {"doubts": ["In HSE06 the program warned of a possible lower state, with a gap or unpaired spins, though true metals can get that warning too. None was searched for.", "For a field along at least one axis, the Hall coefficient's sign depends on the scattering."]}, "run_times": ["r²SCAN relaxation of the crystal, with a search for lower electronic states, in our DFT code (12 atoms): 257 s on 32 vCPUs (Intel Xeon).", "r²SCAN Fermi sheets at 295 K, with their orbits in a magnetic field, in our DFT code, in which at least one calculation stopped for want of memory: 141 s on 16 vCPUs (Intel Xeon).", "r²SCAN Fermi sheets at 295 K, with their orbits in a magnetic field, in our DFT code (12 atoms): 136 s on 16 vCPUs (Intel Xeon).", "r²SCAN Fermi sheets at 0 K, with their orbits in a magnetic field, in our DFT code, 2 runs (12 atoms): 42 to 107 s each on 16 vCPUs (AMD EPYC, Intel Xeon).", "PBEsol Fermi sheets at 295 K, with their orbits in a magnetic field, in our DFT code, in which at least one calculation stopped for want of memory: 113 s on 16 vCPUs (Intel Xeon).", "PBEsol Fermi sheets at 295 K, with their orbits in a magnetic field, in our DFT code (12 atoms): 32 s on 16 vCPUs (AMD EPYC).", "LAK Fermi sheets at 295 K, with their orbits in a magnetic field, in our DFT code, in which at least one calculation stopped for want of memory: 116 s on 16 vCPUs (Intel Xeon).", "LAK Fermi sheets at 295 K, with their orbits in a magnetic field, in our DFT code (12 atoms): 43 s on 16 vCPUs (AMD EPYC).", "HSE06 Fermi sheets at 295 K, with their orbits in a magnetic field, in our DFT code, in which at least one calculation stopped for want of memory: 121 s on 16 vCPUs (AMD EPYC).", "HSE06 Fermi sheets at 295 K, with their orbits in a magnetic field, in our DFT code (12 atoms): 167 s on 16 vCPUs (Intel Xeon).", "r²SCAN with spin–orbit coupling Fermi sheets at 295 K, with their orbits in a magnetic field, in our DFT code, in which at least one calculation stopped for want of memory: 220 s on 16 vCPUs (AMD EPYC).", "r²SCAN with spin–orbit coupling Fermi sheets at 295 K, with their orbits in a magnetic field, in our DFT code (12 atoms): 112 s on 16 vCPUs (AMD EPYC).", "r²SCAN Fermi sheets at 295 K, for the sum over their triangles, in our DFT code (12 atoms): 41 s on 16 vCPUs (AMD EPYC).", "PBEsol Fermi sheets at 295 K, for the sum over their triangles, in our DFT code (12 atoms): 26 s on 16 vCPUs (AMD EPYC).", "LAK Fermi sheets at 295 K, for the sum over their triangles, in our DFT code (12 atoms): 74 s on 16 vCPUs (AMD EPYC).", "HSE06 Fermi sheets at 295 K, for the sum over their triangles, in our DFT code (12 atoms): 126 s on 16 vCPUs (AMD EPYC).", "r²SCAN with spin–orbit coupling Fermi sheets at 295 K, for the sum over their triangles, in our DFT code (12 atoms): 190 s on 16 vCPUs (Intel Xeon)."]}